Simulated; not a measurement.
{"formula": "Nb4FeGa", "space_group": "P4/mcc", "property": "plasma frequency and Fermi velocity", "method": {"name": "r²SCAN", "program": "The DFT code and BoltzTraP2 26.3.1", "known_error": "In our tests on 28 metals, its plasma frequencies missed the measured ones by 13% in the median and were mostly too high, most of all in the magnets Fe and FeSn, at 1.7 and 2.6 times the measured."}, "notes": ["BoltzTraP2 interpolated the bands from 2376 irreducible k-points. The sums over the Fermi surface are at 300 K, without spin–orbit coupling. The plasma frequency is Drude's, unscreened. All electrons are taken to have one mean free path λ, which isn't calculated. Correlations that make electrons heavier are left out.", "These are the figures of the magnetic order that is given, and can change much with that order.", "The remaining notes are on the crystal's structure and ground state.", "r²SCAN puts the magnetic metals Cr, Fe and Co too low in energy beside many of their compounds, so one that has been made can seem unstable, most of all where that element is among its competing phases.", "r²SCAN can give a metal moments that are too large, or that the real one lacks, and can choose the wrong order."], "values": {"plasma_frequency_eV": 1.8, "rms_fermi_velocity_1e5_m_per_s": 1.49, "resistivity_times_mean_free_path_1e-16_ohm_m2": 26.0, "lowest_plasma_frequency_eV": 1.72, "highest_plasma_frequency_eV": 1.94, "resistivity_times_mean_free_path_along_best_axis_1e-16_ohm_m2": 24.7, "resistivity_times_mean_free_path_along_worst_axis_1e-16_ohm_m2": 26.8}, "structure": {"cell": {"a": 6.285, "c": 5.046}, "sites": [["Nb", "8m", 0.148, 0.3339, 0], ["Fe", "2a", 0, 0, 0.25], ["Ga", "2c", 0.5, 0.5, 0.25]], "relaxed_in": "r²SCAN", "starting_structure": "a calculated one from the Alexandria database"}, "ground_state": {"method": "r²SCAN", "program": "dft", "energy_above_hull_meV_per_atom": 83, "magnetic_order": "antiferromagnetic"}, "notes_on_the_results": {"notes": ["The plasma frequency is 1.72 eV in the ab plane and 1.94 along c, with a root mean square of 1.80. On their own k-mesh, these sums have 0.93 states per eV and atom at the Fermi level.", "The resistivity times λ is 26.8 × 10⁻¹⁶ Ω m² in the ab plane and 24.7 along c, with a harmonic mean of 26.0."]}, "run_times": {"this_property": ["r²SCAN single point with band energies, 26 runs (24 atoms, 250 k-points, spin-polarised): from 37 s (bands at 30 k-points) to 2.4 min (bands at 297 k-points) on 16 vCPUs (AMD EPYC), summing to 44 min.", "BoltzTraP2, band interpolation and Boltzmann transport, 6 runs (24 atoms): from 5 s (32 bands, 30 irreducible k-points) to 69 s (36 bands, 2,376 irreducible k-points) on 4 vCPUs (AMD EPYC), summing to 1.9 min.", "Together these used 12 vCPU-hours."]}}